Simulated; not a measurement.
{"formula": "MgRuGe", "space_group": "Pnma", "property": "Bader charges", "method": {"name": "r²SCAN, with Bader's analysis of the density", "program": "our DFT code", "known_error": "In our tests on over 100 crystals, our DFT code's and VASP's mean charges of an element differed by 0.01 e in the median, and by about 0.3 e at most, in perchlorates, where our DFT code's match a calculation with all the electrons."}, "notes": ["A Bader charge is not an oxidation state: in a salt it's usually smaller, and in an alloy it also counts how the atoms share the space.", "Our own script averages the atoms' charges, and gives any maximum of the density on a bond between two like atoms of a non-metal or metalloid to those atoms.", "Electrons between the atoms, as in an electride, count as an atom's unless the density has a maximum there."], "values": {"mean_charges_e": {"Mg": 1.61, "Ru": -1.05, "Ge": -0.55}, "mean_basin_volumes_Å3": {"Mg": 6.0, "Ru": 22.7, "Ge": 20.1}}, "structure": {"cell": {"a": 6.759, "b": 4.044, "c": 7.142}, "sites": [["Mg", "4c", 0.0117, 0.25, 0.1664], ["Ru", "4c", 0.1525, 0.25, 0.5483], ["Ge", "4c", 0.2936, 0.25, 0.8665]], "relaxed_in": "r²SCAN", "starting_structure": "a calculated one from the Alexandria database"}, "ground_state": {"method": "r²SCAN", "program": "our DFT code", "energy_above_hull_meV_per_atom": 38, "magnetic_order": "none"}, "notes_on_the_results": {"notes": ["The remaining notes are on the crystal's structure and ground state.", "The crystal lies 38 meV per atom above another structure of this formula, one from OQMD in space group P4/nmm."]}, "run_times": {"this_property": ["Our DFT code, r²SCAN single point with Bader charges (12 atoms, 450 k-points): 61 s on 4 vCPUs (Intel Xeon)."]}}